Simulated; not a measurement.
{"formula": "ZnCrSnSe4", "space_group": "Imma", "property": "magnetic ground state among collinear orders", "method": {"name": "r²SCAN", "program": "dft", "known_error": "On metals of V to Ni other than oxides and halides in our tests, it told rightly whether a magnet has a net moment or is an antiferromagnet in 82 of 96, made strong magnets' net moments 14% too large on average, and gave moments to 13 of 22 that have no magnetic order. Its competing phases and elements may have used any of our builds. Put on one zero, their energies agreed within 0.13 meV per atom in nine of ten, but about one magnetic run in fifty ended in another state."}, "notes": ["The moments are spins alone, and a site's is that within a sphere whose radius is about 0.4 of its atom's shortest bond.", "A label such as Se1 counts that element's sites, in the structure's order.", "The values with spin–orbit coupling rest on a further run, with no atom moved and the spins started along c. All the others leave it out.", "The polarisation is averaged over about 0.1 eV.", "Moments that are too large can reverse the polarisation's sign, as they do in iron.", "In our tests r²SCAN made most magnetic metals' net moments too large, a few by over half. A weak moment can be several times too large, and even a large one may not be real.", "Without a U, r²SCAN can turn an insulating sulfide or selenide with moments into a metal, as r²SCAN did GaV₄S₈ in our tests, though most such metals had no gap in HSE06 either."], "caution": "Some of these results are doubtful; see the notes after them.", "structure": {"cell": {"a": 7.733, "b": 7.726, "c": 10.929}, "sites": [["Zn", "4e", 0, 0.25, 0.629], ["Cr", "4c", 0.25, 0.25, 0.25], ["Sn", "4a", 0, 0, 0], ["Se", "8h", 0, 0.0235, 0.2516], ["Se", "8i", 0.2464, 0.25, 0.4834]], "relaxed_in": "r²SCAN", "starting_structure": "a calculated one from the Alexandria database"}, "values": {"magnetic_order": "ferromagnetic", "kind_of_order_is_decided_in_this_method": true, "net_moment_μB_per_formula_unit": 2.97, "magnetisation_T": 0.21, "site_moments_μB": {"Cr": 3.09, "Sn": -0.04, "Se1": -0.09, "Se2": -0.06}, "spin_polarisation_at_fermi_level_percent": 36, "with_spin_orbit": {"sizes_of_spin_moments_μB": {"Cr": 3.08}, "net_spin_moment_μB_per_formula_unit": 2.95}, "without_it_on_the_same_k_points": {"sizes_of_spin_moments_μB": {"Cr": 3.08}, "net_spin_moment_μB_per_formula_unit": 2.95}, "list_of_orders": [{"order": "parallel spins", "energy_meV_per_magnetic_atom": 0}, {"order": "spins opposed in none of the Cr–Cr pairs at 3.87 Å and 1/4 at 6.69 Å", "energy_meV_per_magnetic_atom": 18.0}, {"order": "spins opposed in none of the Cr–Cr pairs at 3.87 Å and all at 6.69 Å", "energy_meV_per_magnetic_atom": 49}, {"order": "spins opposed in none of the Cr–Cr pairs at 3.87 Å and half at 6.69 Å", "energy_meV_per_magnetic_atom": 58}, {"order": "spins opposed in all of the Cr–Cr pairs at 3.87 Å and all at 6.69 Å", "energy_meV_per_magnetic_atom": 63}]}, "ground_state": {"method": "r²SCAN", "program": "dft", "energy_above_hull_meV_per_atom": 81}, "notes_on_the_results": {"notes": ["By their coarse meshes of k-points, the list's energies can be several meV off.", "This is the lowest state found from eight collinear starts. The list's distances and energies, per Cr, are from rougher runs with fewer k-points, on the structure relaxed from parallel spins. With the two compared states relaxed and with the full k-points, the best other state lies 17.9 meV per Cr higher. The best other state turns over less often than the simplest orders do, as with two layers up and two down, or unevenly, as with one spin in four. Against parallel spins, the lowest of the simplest lies at +52 meV per Cr with the full k-points. The list leaves out further states, from +69 up."]}}